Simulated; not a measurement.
{"material": "amorphous Tb₀.₇La₀.₃O₁.₅ on GaN", "family": "amorphous insulators on GaN and silicon carbide", "design": {"channel": "GaN", "host": "Tb", "guest": "La", "share": 0.3, "nitrogen": 0}, "what": "one cell of amorphous Tb₀.₇La₀.₃O₁.₅", "formula": "La12Tb28O60", "method": "Quenched from the melt with the learned potential PET-MAD, which also gave the vibrations, and relaxed with its cell in r²SCAN (our DFT code). The gap with vibrations is from one snapshot, so its difference from the gap at rest is noisy. A gap is at Γ. It passes over one filled level for every 20 anions, and up to as many empty ones that are spread over fewer than ten atoms. The optical permittivity is from r²SCAN in VASP.", "check_against_measurements": {"summary": "Barriers for holes were compared with 18 photoemission values from three groups, mostly of simple oxides on GaN. A change of insulator within one group's values was 0.63 eV off, against 1.03 eV for predicting no change, but among the metal oxides alone it was hardly better than predicting no change. Barriers for electrons failed the same check (1.6 eV off, no better than no change), and oxynitrides, the interface's own dipole and the other properties are unchecked.", "properties": {"barrier for holes": {"bar": "missed, with an error in a change of 0.63 eV, where 0.5 was allowed and predicting no change gives 1.03", "least_change_taken_as_resolved": "0.65 eV"}}, "failed": {"barrier for electrons": "an error in a change of 1.63 eV, against a bar of 0.50 and 1.60 for predicting no change"}}, "known_limit": "Against 12 measured cases on GaN and SiC, ten of this method's conduction edges were within about 0.8 eV, as often high as low. MgO's was about 3 eV too low, and that of an oxide of Al and Ti 1.5 eV too high. So a change in the barrier for electrons between insulators was no better than predicting none. Where our DFT code holds a lanthanide's 4f shell in the core, it uses pslibrary's PAW files with an added f projector. That projector was set by agreement with VASP, so a repeat in VASP isn't wholly independent.", "caveats": ["The learned potential treated Tb as Y. DFT has Tb with its 4f shell in the core, so the edges leave out any 4f levels.", "By our own rule, a cell is partly crystallised if its cations' strongest Bragg peak is over half a perfect crystal's. Glassy ones have 0.15 to 0.4 of it, and some lie between.", "The hybrid's gaps of these glasses can miss those of real films by about 2 eV either way. Silica's is 9.9 eV against a measured 8.9 (Afanas'ev and Stesmans, 2000), and MgO's barriers on GaN are 2.3 eV for holes and 0.1 for electrons, against a measured 1.2 and 2.8 (Supardan and colleagues, 2019)."], "quench_ps": 13.8, "partly_crystallised": false, "density_g_cm3": 7.493, "optical_permittivity_zz": 4.109, "gap_ev": {"r2scan": 3.975, "hse06": 4.954, "dielectric_dependent_pbe0": 5.629, "dielectric_dependent_pbe0_with_vibrations": 5.381}, "cations": {"La": {"anions_around": 6.5, "median_bond_angstrom": 2.463}, "Tb": {"anions_around": 6.25, "median_bond_angstrom": 2.313}}, "largest_force_left_ev_angstrom": 0.242, "structure_from_learned_potential": {"lattice_angstrom": [[11.689, 0.0, 0.0], [0.0, 11.689, 0.0], [0.0, 0.0, 11.689]], "sites_fractional": [["O", 0.0856, 0.692, 0.9396], ["La", 0.1061, 0.2746, 0.6536], ["Tb", 0.2728, 0.0932, 0.4678], ["O", 0.8642, 0.9834, 0.7048], ["La", 0.843, 0.5134, 0.3639], ["O", 0.9771, 0.2582, 0.2949], ["Tb", 0.4734, 0.249, 0.2222], ["La", 0.837, 0.1163, 0.5691], ["O", 0.7607, 0.7698, 0.7592], ["Tb", 0.4005, 0.1519, 0.7667], ["Tb", 0.2936, 0.6894, 0.4426], ["O", 0.0058, 0.4057, 0.5294], ["O", 0.7112, 0.6146, 0.9388], ["O", 0.8699, 0.7924, 0.0371], ["O", 0.512, 0.8386, 0.6848], ["Tb", 0.3222, 0.8063, 0.7026], ["O", 0.1702, 0.0064, 0.3382], ["O", 0.7001, 0.3291, 0.5789], ["Tb", 0.7509, 0.9507, 0.3324], ["O", 0.1447, 0.7643, 0.3438], ["O", 0.9155, 0.2531, 0.7133], ["Tb", 0.5627, 0.2058, 0.5032], ["O", 0.6361, 0.8803, 0.1988], ["O", 0.0859, 0.9265, 0.1152], ["O", 0.5391, 0.349, 0.3783], ["O", 0.8937, 0.9294, 0.4566], ["O", 0.1746, 0.4452, 0.7246], ["O", 0.7677, 0.0678, 0.9251], ["O", 0.7143, 0.1239, 0.3938], ["Tb", 0.6846, 0.9668, 0.7883], ["Tb", 0.7875, 0.2014, 0.2295], ["Tb", 0.2559, 0.8639, 0.2291], ["O", 0.5882, 0.5349, 0.7163], ["O", 0.5226, 0.3913, 0.0825], ["O", 0.4136, 0.1027, 0.593], ["O", 0.3286, 0.901, 0.0544], ["Tb", 0.1912, 0.0189, 0.9778], ["O", 0.215, 0.8871, 0.8316], ["Tb", 0.0538, 0.0987, 0.2235], ["Tb", 0.096, 0.3838, 0.3705], ["O", 0.7043, 0.5994, 0.4705], ["O", 0.4479, 0.5753, 0.4325], ["O", 0.6073, 0.849, 0.9386], ["Tb", 0.9097, 0.1983, 0.8951], ["La", 0.5127, 0.9854, 0.0598], ["O", 0.8758, 0.0211, 0.2189], ["Tb", 0.587, 0.7019, 0.8091], ["Tb", 0.0489, 0.9505, 0.7346], ["La", 0.7935, 0.421, 0.7304], ["O", 0.4072, 0.8087, 0.3366], ["Tb", 0.5836, 0.4771, 0.5386], ["Tb", 0.2642, 0.7395, 0.962], ["O", 0.943, 0.6416, 0.4715], ["Tb", 0.883, 0.6804, 0.8835], ["O", 0.2324, 0.1567, 0.8392], ["O", 0.0397, 0.7941, 0.6299], ["Tb", 0.0774, 0.8874, 0.4662], ["Tb", 0.0774, 0.581, 0.5946], ["O", 0.5383, 0.6278, 0.1298], ["O", 0.2738, 0.5034, 0.963], ["O", 0.9406, 0.5391, 0.0152], ["O", 0.6505, 0.0625, 0.619], ["Tb", 0.6817, 0.4928, 0.0832], ["La", 0.2694, 0.2901, 0.9938], ["O", 0.1002, 0.0603, 0.5883], ["O", 0.6623, 0.8346, 0.4496], ["La", 0.5015, 0.9307, 0.5132], ["O", 0.2135, 0.2698, 0.4693], ["Tb", 0.899, 0.975, 0.039], ["La", 0.5778, 0.6936, 0.3259], ["Tb", 0.0892, 0.5058, 0.8848], ["La", 0.3753, 0.4864, 0.7562], ["La", 0.8218, 0.7667, 0.5665], ["Tb", 0.9609, 0.375, 0.1078], ["O", 0.0542, 0.3335, 0.9419], ["O", 0.0187, 0.5011, 0.2403], ["O", 0.766, 0.3419, 0.908], ["O", 0.2641, 0.6508, 0.6272], ["La", 0.6006, 0.2384, 0.9562], ["O", 0.0154, 0.0348, 0.902], ["O", 0.3224, 0.3833, 0.2339], ["Tb", 0.3543, 0.4046, 0.4267], ["O", 0.4332, 0.3129, 0.8498], ["O", 0.2491, 0.6819, 0.1404], ["O", 0.6266, 0.161, 0.1436], ["O", 0.9109, 0.1896, 0.0814], ["La", 0.032, 0.6805, 0.1461], ["O", 0.2043, 0.5222, 0.4403], ["O", 0.2912, 0.8842, 0.5323], ["O", 0.4346, 0.1254, 0.3665], ["O", 0.4082, 0.161, 0.0611], ["Tb", 0.6902, 0.7532, 0.0771], ["O", 0.5314, 0.0697, 0.8643], ["O", 0.4332, 0.3646, 0.594], ["Tb", 0.3781, 0.5277, 0.1236], ["O", 0.9506, 0.557, 0.751], ["O", 0.1674, 0.1633, 0.0995], ["O", 0.7889, 0.3847, 0.1905], ["O", 0.3956, 0.6824, 0.8389], ["O", 0.7546, 0.6263, 0.2177]]}, "structure_after_r2scan": {"lattice_angstrom": [[10.852, -0.036, -0.31], [-0.036, 12.117, -0.403], [-0.31, -0.403, 11.949]], "sites_fractional": [["O", 0.1334, 0.6884, 0.9596], ["La", 0.1101, 0.2929, 0.6701], ["Tb", 0.2372, 0.0986, 0.489], ["O", 0.8774, 0.9747, 0.6912], ["La", 0.8501, 0.5965, 0.3168], ["O", 0.9796, 0.2538, 0.2659], ["Tb", 0.4575, 0.2145, 0.216], ["La", 0.8469, 0.1078, 0.5715], ["O", 0.7752, 0.7786, 0.7483], ["Tb", 0.3667, 0.097, 0.776], ["Tb", 0.2371, 0.6146, 0.3682], ["O", 0.9752, 0.4226, 0.5792], ["O", 0.6442, 0.6077, 0.9344], ["O", 0.8822, 0.7902, 0.0044], ["O", 0.5089, 0.8435, 0.6853], ["Tb", 0.303, 0.7946, 0.702], ["O", 0.1675, 0.9845, 0.3539], ["O", 0.7096, 0.3294, 0.5629], ["Tb", 0.7654, 0.9352, 0.3138], ["O", 0.1268, 0.7558, 0.3079], ["O", 0.9201, 0.2653, 0.7451], ["Tb", 0.5607, 0.2066, 0.508], ["O", 0.6078, 0.8593, 0.1859], ["O", 0.0899, 0.9173, 0.1302], ["O", 0.5716, 0.3132, 0.3492], ["O", 0.909, 0.9179, 0.4565], ["O", 0.2127, 0.462, 0.7402], ["O", 0.7964, 0.0812, 0.9156], ["O", 0.7192, 0.1135, 0.3965], ["Tb", 0.6964, 0.9639, 0.781], ["Tb", 0.7615, 0.2243, 0.2598], ["Tb", 0.2669, 0.8613, 0.2405], ["O", 0.6106, 0.5436, 0.6695], ["O", 0.528, 0.3546, 0.0826], ["O", 0.4037, 0.1245, 0.6044], ["O", 0.3364, 0.8692, 0.0649], ["Tb", 0.196, 0.9907, 0.9904], ["O", 0.2752, 0.9388, 0.826], ["Tb", 0.057, 0.09, 0.2351], ["Tb", 0.0205, 0.3859, 0.4052], ["O", 0.6921, 0.6228, 0.4393], ["O", 0.4259, 0.527, 0.3641], ["O", 0.6322, 0.8468, 0.9349], ["Tb", 0.9533, 0.2079, 0.9158], ["La", 0.5202, 0.9694, 0.0432], ["O", 0.866, 0.0453, 0.2054], ["Tb", 0.5964, 0.7013, 0.7896], ["Tb", 0.0839, 0.9829, 0.7261], ["La", 0.7995, 0.4296, 0.7151], ["O", 0.3874, 0.8271, 0.3843], ["Tb", 0.5986, 0.4676, 0.4817], ["Tb", 0.3332, 0.6913, 0.9955], ["O", 0.9679, 0.6721, 0.4882], ["Tb", 0.9623, 0.7562, 0.8349], ["O", 0.1619, 0.1522, 0.837], ["O", 0.0796, 0.7898, 0.6919], ["Tb", 0.0992, 0.8396, 0.473], ["Tb", 0.0904, 0.5849, 0.6125], ["O", 0.6062, 0.5913, 0.1642], ["O", 0.3116, 0.5007, 0.9959], ["O", 0.8733, 0.555, 0.0968], ["O", 0.6483, 0.0621, 0.626], ["Tb", 0.6909, 0.4688, 0.0334], ["La", 0.2736, 0.2857, 0.9947], ["O", 0.0696, 0.1109, 0.5972], ["O", 0.6503, 0.8565, 0.4396], ["La", 0.4862, 0.9395, 0.5313], ["O", 0.1581, 0.2633, 0.4617], ["Tb", 0.8993, 0.9715, 0.0303], ["La", 0.5442, 0.7178, 0.3177], ["Tb", 0.1231, 0.513, 0.8919], ["La", 0.4511, 0.4408, 0.7591], ["La", 0.8063, 0.782, 0.556], ["Tb", 0.9702, 0.394, 0.1416], ["O", 0.0689, 0.3648, 0.9757], ["O", 0.0627, 0.5152, 0.2736], ["O", 0.6504, 0.3818, 0.8498], ["O", 0.2322, 0.7, 0.539], ["La", 0.6222, 0.2218, 0.9472], ["O", 0.0227, 0.9361, 0.892], ["O", 0.3098, 0.3435, 0.2104], ["Tb", 0.3256, 0.3568, 0.4104], ["O", 0.4033, 0.2709, 0.8446], ["O", 0.3319, 0.6695, 0.1877], ["O", 0.6197, 0.1373, 0.1373], ["O", 0.8188, 0.307, 0.0349], ["La", 0.0208, 0.7149, 0.1327], ["O", 0.1881, 0.4809, 0.4723], ["O", 0.2437, 0.94, 0.5918], ["O", 0.3874, 0.1644, 0.3787], ["O", 0.349, 0.1177, 0.063], ["Tb", 0.7063, 0.7344, 0.0701], ["O", 0.537, 0.0565, 0.8645], ["O", 0.4485, 0.3664, 0.563], ["Tb", 0.4216, 0.4912, 0.1683], ["O", 0.9742, 0.5755, 0.7761], ["O", 0.0567, 0.1239, 0.0553], ["O", 0.8215, 0.4088, 0.2844], ["O", 0.3909, 0.6713, 0.8172], ["O", 0.8349, 0.7669, 0.2337]]}, "run_times": ["r²SCAN and HSE06 on the channel's crystal in our DFT code (4 atoms): 11 s on 16 vCPUs (Intel Xeon).", "melt, quench and vibrations of the glass with PET-MAD, 6 runs (100 atoms): 1,572 to 2,591 s each on 4 vCPUs (AMD EPYC).", "r²SCAN relaxation of the glass in our DFT code, 6 runs (100 atoms): 212 to 774 s each on 16 vCPUs (AMD EPYC, Intel Xeon).", "levels of the glass in our DFT code, once with HSE06 and twice with dielectric-dependent PBE0, 6 runs (100 atoms): 297 to 565 s each on 16 vCPUs (AMD EPYC, Intel Xeon).", "melt and quench of the insulator on the channel with PET-MAD, 10 runs (277 atoms): 703 to 4,373 s each on 16 vCPUs (AMD EPYC, Intel Xeon).", "r²SCAN relaxation of the stack in our DFT code, 10 runs (367 atoms): 585 to 1,460 s each on 16 vCPUs (AMD EPYC, Intel Xeon)."]}